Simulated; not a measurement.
{"formula": "Sc3Co2Pt", "space_group": "P4/mmm", "property": "magnetic ground state among collinear orders", "method": {"name": "r²SCAN", "program": "dft", "known_error": "On metals of V to Ni other than oxides and halides in our tests, it told rightly whether a magnet has a net moment or is an antiferromagnet in 82 of 96, made strong magnets' net moments 14% too large on average, and gave moments to 13 of 22 that have no magnetic order. Its competing phases and elements may have used any of our builds. Put on one zero, their energies agreed within 0.13 meV per atom in nine of ten, but about one magnetic run in fifty ended in another state."}, "notes": ["The moments are spins alone, and a site's is that within a sphere whose radius is about 0.4 of its atom's shortest bond.", "A label such as Sc1 counts that element's sites, in the structure's order.", "The values with spin–orbit coupling rest on a further run, with no atom moved and the spins started along c. All the others leave it out.", "The polarisation is averaged over about 0.1 eV.", "Moments that are too large can reverse the polarisation's sign, as they do in iron.", "r²SCAN puts the magnetic metals Cr, Fe and Co too low in energy beside many of their compounds, so one that has been made can seem unstable, most of all where that element is among its competing phases.", "In our tests r²SCAN made most magnetic metals' net moments too large, a few by over half. A weak moment can be several times too large, and even a large one may not be real."], "caution": "Some of these results are doubtful; see the notes after them.", "structure": {"cell": {"a": 3.201, "c": 9.543}, "sites": [["Sc", "1a", 0, 0, 0], ["Sc", "2g", 0, 0, 0.3236], ["Co", "2h", 0.5, 0.5, 0.1668], ["Pt", "1d", 0.5, 0.5, 0.5]], "relaxed_in": "r²SCAN", "starting_structure": "a calculated one from the Alexandria database"}, "values": {"magnetic_order": "ferromagnetic", "kind_of_order_is_decided_in_this_method": true, "net_moment_μB_per_formula_unit": 0.89, "magnetisation_T": 0.11, "site_moments_μB": {"Sc1": -0.35, "Sc2": -0.22, "Co": 1.3, "Pt": 0.04}, "spin_polarisation_at_fermi_level_percent": 53, "with_spin_orbit": {"sizes_of_spin_moments_μB": {"Sc": {"from": 0.21, "to": 0.35}, "Co": 1.32}, "net_spin_moment_μB_per_formula_unit": 0.99}, "without_it_on_the_same_k_points": {"sizes_of_spin_moments_μB": {"Sc": {"from": 0.21, "to": 0.35}, "Co": 1.32}, "net_spin_moment_μB_per_formula_unit": 1.02}, "list_of_orders": [{"order": "parallel spins", "energy_meV_per_magnetic_atom": 0}, {"order": "spins opposed in none of the Co–Co pairs at 3.18 Å, none at 3.20 Å and all at 6.36 Å", "energy_meV_per_magnetic_atom": 57}, {"order": "spins opposed in none of the Co–Co pairs at 3.18 Å, 1/4 at 3.20 Å and none at 6.36 Å", "energy_meV_per_magnetic_atom": 63}, {"order": "spins opposed in none of the Co–Co pairs at 3.18 Å, half at 3.20 Å and none at 6.36 Å", "energy_meV_per_magnetic_atom": 64}, {"order": "spins opposed in all of the Co–Co pairs at 3.18 Å, none at 3.20 Å and none at 6.36 Å", "energy_meV_per_magnetic_atom": 64}]}, "ground_state": {"method": "r²SCAN", "program": "dft", "energy_above_hull_meV_per_atom": 13}, "notes_on_the_results": {"notes": ["By their coarse meshes of k-points, the list's energies can be several meV off.", "The opposed moments on Sc are too small to count in the order's name, and over 0.5 μB they would make it ferrimagnetic.", "This is the lowest state found from 15 collinear starts. The list's distances and energies, per Co, are from rougher runs with fewer k-points, on the structure relaxed from parallel spins. With the two compared states relaxed and with the full k-points, the best other state (spins opposed in all of the pairs at 3.18 Å, none at 3.20 Å and all at 6.36 Å) lies 54 meV per Co higher. The list leaves out further states, from +76 up.", "The best other state, which lay at +76 meV per Co in the rougher runs, has relaxed into a structure that differs from the ground state's by a strain of up to 2.2%. A start with parallel spins that is relaxed from there reaches no clearly lower form."]}}